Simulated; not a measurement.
{"material": "amorphous SiO₂/largely crystalline HfO₂ with an oxide layer of 50% Sc and 50% Sr", "family": "dipole layers between amorphous silica and largely crystalline hafnia", "design": {"dopant": "Sr", "codopant": "Sc", "share": 50}, "added_cations_1e14_per_cm2": {"Sc": 3.63, "Sr": 3.63}, "method": "Learned potentials made this structure. NEP89 quenched the two films, and PET-MAD relaxed them, and then, with every mass set to 25 u, melted the middle of the stack at 5000 K, held it at 3200 K for 4.5 ps, cooled it to 1400 K in 9 ps and then to 100 K, and relaxed it. r²SCAN at 500 eV (PAW, Γ point, dipole correction) then relaxed it for up to 12 steps, towards 0.12 eV/Å. Atoms tagged 0 stayed where the potentials put them, and those tagged 2 moved as one body. The undoped stacks' and crystalline oxides' values were calculated beforehand in the DFT code, with the same PAW files. A threshold shift is the vacuum step of a blank, which is the same stack with a layer of HfO₂, less this stack's.", "check_against_measurements": "This method missed its check: for six elements, differences between mean shifts were 0.32 V off, where 0.25 was allowed and predicting no change gives 0.44. That supports a large change's direction, and not its size. The other quantities are unchecked. Measured with Sc alone, in other stacks: −0.05 V for a whole film of its oxide, with fixed charge taken out (Adachi et al., ECS Transactions 11(4), 157, 2007). Measured with Sr alone, in other stacks: the most negative of five caps of unknown dose (Kirsch et al., Applied Physics Letters, 2008), whose shifts were 0.25 to 0.6 V in size (Sivasubramani et al., VLSI Symposium 2007).", "limits": "There is no silicon channel, gate metal or fixed charge, and the layer was put at the interface by hand. The potentials have no explicit long-range electrostatics. PET-MAD's energies favour large dipoles more than r²SCAN's do, so it probably exaggerates differences between layers. The slab's free faces can set its gap. The melt's height is fixed by an assumed volume for each oxide, which the added thickness mostly repeats.", "note": "This is one small glass. Its step scatters from glass to glass by 0.6 to 1.2 V, depending on the layer, so only the mean of many is a prediction. A state's shares are as the DFT code divides it among the atoms, and another division would give other shares.", "zero_of_the_shifts": "The blank only adds HfO₂ to HfO₂, which should shift nothing, yet its vacuum step lies 0.26 ± 0.05 V from that of the stack with no layer, for an unknown cause. So the zero of these shifts is unsure by about that much, and those from the blank were mostly more negative than the measured ones.", "threshold_shift_of_all_cells_V": {"mean": -0.715, "standard_error": 0.079, "cells": 128, "mean_from_the_stack_with_no_layer": -0.45}, "r2SCAN": {"vacuum_step_hafnia_less_silica_eV": -0.893, "slab_gap_eV": 4.381, "highest_filled_state_shares": {"Si": 0.0, "O": 0.91, "Hf": 0.01, "Sc": 0.07, "Sr": 0.01}, "lowest_empty_state_shares": {"Si": 0.0, "O": 0.41, "Hf": 0.59, "Sc": 0.0, "Sr": 0.0}, "threshold_shift_V": -0.973, "largest_force_left_eV_per_angstrom": 0.054, "dopants": {"Sc": {"effective_coordination_number": 4.11, "oxygen_bond_angstrom": 2.013, "share_of_its_oxygens_on_Si": 0.29, "share_of_its_oxygens_on_Hf": 0.57}, "Sr": {"effective_coordination_number": 5.33, "oxygen_bond_angstrom": 2.593, "share_of_its_oxygens_on_Si": 0.6, "share_of_its_oxygens_on_Hf": 0.35}}, "Si_O_Si_bridges": 43, "oxygens_on_one_Si": 10, "O_O_bonds": 0}, "structure_from_the_learned_potentials": {"cell_angstrom": [10.5, 10.5, 29.0], "elements": "Si O O O O Si O Si O O O O O O O O Si O O O O Si Si O Si Si Si Si O O O O O O O O O Si O O O Si Si O O O Si O Si Si Si Si O O Si O O O O O O O Si Si O O Si Si O Si O O O O O O O Hf O O O O O O Hf Hf Hf Hf Hf Hf Hf O O Hf Hf Hf Hf Hf Hf Hf Hf Hf Hf O O O O O Hf O O O Hf O O Hf O O O O O O O O O O O O O Hf O O Hf O O O O O Hf O O O O O O Sc Sc O O O Sr O Sr O Sc Sr O O Sc Sr O O", "tags": "000001100110010111111111100010001000000110111110011101001001010011111110221112121112121112222121111112212212211121221112221222122211222211122112111111111111111111", "positions_angstrom": [[9.438, 1.567, 7.371], [3.667, 6.087, 7.531], [10.252, 8.343, 5.751], [7.912, 2.169, 7.524], [0.241, 3.894, 8.652], [0.339, 7.063, 11.622], [4.872, 4.259, 13.917], [0.986, 3.529, 7.279], [6.335, 0.138, 7.286], [7.158, 5.788, 11.546], [5.409, 0.42, 11.579], [3.45, 8.221, 9.054], [4.907, 9.695, 5.394], [9.508, 4.055, 10.868], [9.073, 8.654, 8.25], [0.834, 3.476, 12.858], [0.353, 3.438, 16.339], [7.578, 1.655, 10.742], [0.84, 5.782, 10.685], [5.807, 9.81, 14.193], [10.237, 8.129, 10.552], [6.362, 7.046, 10.829], [9.757, 3.54, 12.394], [1.504, 7.556, 12.562], [10.256, 4.996, 9.744], [6.342, 1.71, 7.641], [2.511, 9.424, 8.464], [1.383, 8.343, 5.954], [7.348, 8.823, 18.138], [2.467, 2.821, 7.401], [5.47, 8.047, 7.334], [5.261, 2.635, 6.825], [8.679, 4.359, 13.307], [9.355, 0.16, 6.59], [1.267, 4.969, 6.605], [10.402, 2.577, 6.515], [9.43, 6.233, 8.991], [3.481, 10.419, 5.806], [10.253, 1.352, 8.765], [1.733, 10.204, 9.645], [5.399, 6.588, 9.567], [2.72, 5.62, 6.284], [4.801, 3.006, 12.968], [9.529, 6.622, 12.515], [5.656, 1.769, 9.12], [5.597, 7.859, 11.981], [1.675, 2.045, 12.58], [7.583, 8.795, 6.005], [6.082, 9.27, 6.47], [5.956, 1.736, 10.681], [6.223, 0.341, 13.047], [9.052, 7.723, 9.527], [2.229, 6.995, 5.52], [9.846, 0.178, 10.938], [9.071, 9.065, 6.661], [2.196, 9.582, 5.235], [1.416, 1.858, 10.94], [1.453, 8.596, 7.56], [3.56, 4.339, 5.618], [7.586, 7.908, 10.168], [3.37, 10.364, 7.446], [7.767, 10.473, 12.688], [4.518, 7.212, 8.343], [3.714, 2.834, 6.304], [9.286, 2.03, 12.655], [1.696, 2.406, 16.289], [8.644, 0.908, 11.713], [8.139, 5.857, 12.858], [3.26, 2.368, 13.02], [0.564, 0.79, 10.05], [5.268, 3.03, 11.391], [3.457, 1.497, 5.375], [0.265, 9.817, 21.738], [3.769, 2.043, 21.946], [1.302, 0.704, 13.33], [2.043, 0.716, 19.9], [7.232, 3.501, 18.037], [7.268, 0.571, 23.327], [5.563, 3.458, 20.067], [7.264, 9.817, 21.74], [3.735, 3.493, 18.198], [8.991, 5.987, 19.964], [1.936, 3.443, 20.118], [5.516, 6.978, 23.758], [7.258, 4.841, 19.608], [3.767, 0.569, 23.326], [8.948, 2.161, 18.322], [7.243, 10.135, 19.659], [1.936, 7.438, 18.27], [2.016, 8.408, 22.223], [9.016, 3.161, 22.242], [9.014, 4.535, 23.712], [2.017, 1.721, 23.762], [9.02, 7.443, 18.519], [5.516, 8.408, 22.222], [0.252, 10.109, 19.633], [2.017, 2.206, 18.509], [5.483, 2.25, 18.302], [5.557, 7.446, 18.312], [3.797, 4.92, 19.616], [3.739, 10.081, 19.603], [7.265, 5.828, 23.337], [3.765, 5.828, 23.336], [5.515, 8.681, 20.027], [9.015, 6.977, 23.758], [5.514, 9.782, 23.689], [1.99, 7.712, 16.28], [2.014, 4.535, 23.711], [5.517, 3.16, 22.243], [2.017, 5.95, 19.808], [7.337, 6.286, 18.034], [9.007, 8.689, 20.119], [0.266, 5.827, 23.336], [3.781, 8.822, 18.055], [3.764, 4.568, 21.757], [0.267, 0.571, 23.326], [7.291, 0.929, 17.903], [5.414, 2.183, 16.28], [8.675, 9.636, 15.668], [0.265, 4.569, 21.756], [5.516, 4.536, 23.711], [7.266, 4.57, 21.756], [2.01, 8.691, 20.014], [0.266, 2.046, 21.947], [9.019, 9.78, 23.691], [2.015, 6.977, 23.756], [5.475, 0.724, 19.712], [3.766, 7.291, 21.941], [0.265, 7.291, 21.939], [9.016, 8.407, 22.223], [0.165, 8.822, 18.105], [9.039, 3.426, 19.983], [2.018, 3.16, 22.242], [9.017, 1.72, 23.764], [7.266, 7.291, 21.94], [7.268, 2.046, 21.948], [9.425, 2.613, 16.265], [0.538, 4.738, 15.517], [0.264, 4.912, 19.666], [5.519, 1.72, 23.765], [2.017, 9.782, 23.691], [3.63, 1.021, 17.891], [3.11, 10.396, 15.241], [3.761, 9.816, 21.738], [0.172, 6.312, 18.127], [3.679, 8.658, 15.935], [3.577, 1.654, 15.789], [3.811, 6.324, 18.052], [7.31, 6.339, 14.137], [8.963, 0.718, 19.838], [2.19, 5.925, 14.361], [0.364, 3.628, 18.039], [3.09, 9.341, 12.583], [0.26, 1.056, 18.126], [5.82, 7.706, 14.032], [0.409, 10.382, 15.649], [5.562, 5.977, 19.824], [5.7, 8.106, 16.256], [7.023, 9.863, 16.308], [7.039, 3.872, 15.359], [5.91, 1.873, 13.592], [3.9, 7.65, 14.211]]}, "structure_after_r2SCAN": {"cell_angstrom": [10.5, 10.5, 29.0], "elements": "Si O O O O Si O Si O O O O O O O O Si O O O O Si Si O Si Si Si Si O O O O O O O O O Si O O O Si Si O O O Si O Si Si Si Si O O Si O O O O O O O Si Si O O Si Si O Si O O O O O O O Hf O O O O O O Hf Hf Hf Hf Hf Hf Hf O O Hf Hf Hf Hf Hf Hf Hf Hf Hf Hf O O O O O Hf O O O Hf O O Hf O O O O O O O O O O O O O Hf O O Hf O O O O O Hf O O O O O O Sc Sc O O O Sr O Sr O Sc Sr O O Sc Sr O O", "tags": "000001100110010111111111100010001000000110111110011101001001010011111110221112121112121112222121111112212212211121221112221222122211222211122112111111111111111111", "positions_angstrom": [[9.438, 1.567, 7.371], [3.667, 6.087, 7.531], [10.252, 8.343, 5.751], [7.912, 2.169, 7.524], [0.241, 3.894, 8.652], [0.294, 7.077, 11.609], [4.87, 4.267, 13.801], [0.986, 3.529, 7.279], [6.335, 0.138, 7.286], [7.146, 5.781, 11.506], [5.388, 0.385, 11.502], [3.45, 8.221, 9.054], [4.907, 9.695, 5.394], [9.491, 4.041, 10.839], [9.073, 8.654, 8.25], [0.813, 3.482, 12.804], [0.121, 3.394, 16.152], [7.557, 1.658, 10.72], [0.819, 5.793, 10.69], [5.713, 9.778, 14.09], [10.2, 8.144, 10.543], [6.347, 7.037, 10.801], [9.722, 3.536, 12.369], [1.438, 7.6, 12.548], [10.25, 4.996, 9.74], [6.342, 1.71, 7.641], [2.511, 9.424, 8.464], [1.383, 8.343, 5.954], [7.106, 8.804, 17.98], [2.467, 2.821, 7.401], [5.47, 8.047, 7.334], [5.261, 2.635, 6.825], [8.629, 4.35, 13.257], [9.355, 0.16, 6.59], [1.267, 4.969, 6.605], [10.402, 2.577, 6.515], [9.43, 6.233, 8.991], [3.481, 10.419, 5.806], [10.253, 1.352, 8.765], [1.726, 10.195, 9.645], [5.392, 6.56, 9.545], [2.72, 5.62, 6.284], [4.779, 2.981, 12.91], [9.493, 6.621, 12.502], [5.633, 1.756, 9.094], [5.573, 7.859, 11.932], [1.644, 2.051, 12.536], [7.583, 8.795, 6.005], [6.082, 9.27, 6.47], [5.932, 1.722, 10.648], [6.19, 0.304, 12.968], [9.03, 7.717, 9.517], [2.229, 6.995, 5.52], [9.838, 0.182, 10.93], [9.071, 9.065, 6.661], [2.196, 9.582, 5.235], [1.425, 1.872, 10.895], [1.453, 8.596, 7.56], [3.56, 4.339, 5.618], [7.56, 7.906, 10.135], [3.37, 10.364, 7.446], [7.742, 10.443, 12.636], [4.518, 7.212, 8.343], [3.714, 2.834, 6.304], [9.254, 2.026, 12.637], [1.456, 2.363, 16.097], [8.621, 0.905, 11.689], [8.104, 5.852, 12.832], [3.234, 2.329, 13.018], [0.559, 0.786, 10.043], [5.202, 3.004, 11.326], [3.457, 1.497, 5.375], [0.022, 9.843, 21.544], [3.526, 2.069, 21.752], [1.228, 0.718, 13.264], [1.801, 0.724, 19.727], [6.995, 3.48, 17.851], [7.025, 0.596, 23.132], [5.319, 3.461, 19.865], [7.02, 9.842, 21.545], [3.491, 3.469, 18.006], [8.75, 5.996, 19.776], [1.694, 3.453, 19.92], [5.272, 7.003, 23.563], [7.024, 4.838, 19.416], [3.524, 0.595, 23.131], [8.715, 2.145, 18.145], [7.002, 10.136, 19.474], [1.69, 7.419, 18.098], [1.773, 8.434, 22.028], [8.773, 3.187, 22.048], [8.771, 4.561, 23.517], [1.774, 1.746, 23.568], [8.781, 7.435, 18.326], [5.273, 8.433, 22.028], [0.015, 10.102, 19.442], [1.777, 2.192, 18.328], [5.238, 2.235, 18.106], [5.326, 7.428, 18.165], [3.559, 4.905, 19.416], [3.492, 10.079, 19.412], [7.022, 5.853, 23.142], [3.522, 5.854, 23.142], [5.274, 8.693, 19.849], [8.772, 7.002, 23.563], [5.271, 9.808, 23.495], [1.765, 7.644, 16.101], [1.771, 4.561, 23.517], [5.274, 3.185, 22.049], [1.784, 5.952, 19.609], [7.097, 6.264, 17.852], [8.781, 8.697, 19.92], [0.022, 5.852, 23.141], [3.544, 8.789, 17.886], [3.521, 4.593, 21.563], [0.024, 0.596, 23.131], [7.056, 0.913, 17.716], [5.158, 2.14, 16.093], [8.466, 9.601, 15.55], [0.022, 4.594, 21.562], [5.272, 4.561, 23.516], [7.023, 4.595, 21.562], [1.764, 8.699, 19.826], [0.023, 2.071, 21.752], [8.776, 9.806, 23.496], [1.772, 7.002, 23.561], [5.23, 0.723, 19.512], [3.523, 7.317, 21.746], [0.022, 7.316, 21.744], [8.773, 8.432, 22.028], [-0.054, 8.805, 17.911], [8.807, 3.437, 19.784], [1.775, 3.185, 22.048], [8.774, 1.745, 23.57], [7.022, 7.316, 21.745], [7.025, 2.071, 21.754], [9.187, 2.583, 16.087], [0.294, 4.696, 15.328], [0.024, 4.907, 19.47], [5.276, 1.746, 23.57], [1.774, 9.808, 23.496], [3.37, 0.985, 17.706], [2.983, 10.28, 15.057], [3.518, 9.842, 21.543], [-0.07, 6.291, 17.939], [3.486, 8.55, 15.795], [3.335, 1.569, 15.612], [3.594, 6.295, 17.851], [7.259, 6.325, 14.103], [8.723, 0.725, 19.655], [2.035, 5.871, 14.259], [0.134, 3.606, 17.844], [3.052, 9.34, 12.546], [0.023, 1.033, 17.941], [5.721, 7.644, 13.983], [0.205, 10.273, 15.488], [5.326, 5.975, 19.656], [5.509, 8.065, 16.119], [6.807, 9.857, 16.163], [6.924, 3.836, 15.247], [5.911, 1.849, 13.491], [3.797, 7.548, 14.092]]}, "run_times": ["melt and quench of 2 cells with the learned potential PET-MAD, 64 runs (162 atoms): 1,805 to 4,701 s each on 4 vCPUs (AMD EPYC, Intel Xeon).", "r²SCAN relaxation, 128 runs (162 atoms): 118 to 1,779 s each on 16 vCPUs (AMD EPYC, Intel Xeon).", "HSE06 single point, 4 runs (162 atoms): 430 to 992 s each on 16 vCPUs (AMD EPYC, Intel Xeon)."]}